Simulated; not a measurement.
{"formula": "GdSiO", "space_group": "R-3m", "property": "electric field gradients and quadrupole couplings", "method": {"name": "r²SCAN", "program": "dft", "known_error": "In our tests on 74 crystals, none a known magnet or with a U, 83 quadrupole couplings lay typically 10% from the measured ones, but small ones can be far off, and in four salts with nearly degenerate d orbitals Fe's Mössbauer splittings were mostly 1.6 to 3 times too large."}, "notes": ["The gradients are for atoms at rest. Vzz is the tensor's principal value of largest size. A coupling is the size of eQVzz/h, for the isotope's tabulated quadrupole moment Q (Stone, IAEA, INDC(NDS)-0833, 2021).", "Spin–orbit coupling is left out, which can move the gradients at and beside Gd. In our tests it moved some heavy elements' by next to nothing, and Bi's in Bi₂Se₃ by over half.", "The gradient at Gd is less sure than the known error says: in our tests on three metals, Gd's was 0.4 to 1.6 times the measured one.", "The gradients are those of the magnetic state, whose order, uneven filling of the orbitals or slight distortion can give a site a gradient or an asymmetry that the structure's symmetry forbids. Where it makes a site's atoms differ, the largest is given. An NQR line leaves out the hyperfine field of that order, which would split it.", "The remaining notes are on the crystal's structure and ground state.", "r²SCAN can choose the wrong magnetic order, or give one to a crystal that really has none."], "structure": {"cell": {"a": 3.823, "c": 25.344}, "sites": [["Gd", "6c", 0, 0, 0.2244], ["Si", "6c", 0, 0, 0.3523], ["O", "6c", 0, 0, 0.1316]], "relaxed_in": "r²SCAN", "starting_structure": "a guess, made by putting other elements into another crystal's structure, and relaxing or resizing it with learned potentials"}, "values": {"sites": {"Gd": {"Vzz_1e21_V_per_m2": 4.98, "asymmetry": 0.01, "isotope": "155Gd", "quadrupole_coupling_size_MHz": 153, "highest_NQR_line_MHz": 76.4}, "Si": {"Vzz_1e21_V_per_m2": -3.44, "asymmetry": 0.0}, "O": {"Vzz_1e21_V_per_m2": -0.55, "asymmetry": 0.04, "Vzz_axis": "along c (towards a neighbouring Gd)", "isotope": "17O", "quadrupole_coupling_size_MHz": 0.338, "highest_NQR_line_MHz": 0.101}}}, "ground_state": {"method": "r²SCAN", "program": "dft", "energy_above_hull_meV_per_atom": 0, "magnetic_order": "antiferromagnetic"}, "notes_on_the_results": {"notes": ["By Löwdin's projections, O's p orbital along the axis of Vzz holds 1.66 electrons, and the two across it 1.64 each on average. These counts move charge from anions to cations, so they compare only between sites with like neighbours, and to about 0.03 electron. In our tests an imbalance of under 0.2 electron followed the gradient poorly.", "The remaining notes are on the crystal's structure and ground state.", "At its size, the gap in r²SCAN is typically 20 to 40% too narrow, by our tests, and can be under half the real one."]}, "run_times": {"this_property": ["r²SCAN single point with electric field gradients (12 atoms, 216 k-points, spin-polarised): 15 s on 16 vCPUs (AMD EPYC).", "r²SCAN single point (12 atoms, 216 k-points, spin-polarised): 18 s on 16 vCPUs (AMD EPYC).", "Together these used 8.8 vCPU-minutes."]}}